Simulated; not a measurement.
{"formula": "Zn(NO3)2", "space_group": "R-3", "property": "large polarons", "method": {"name": "r²SCAN, by Fröhlich's model and Feynman's solution of it, from the band masses, the Born charges and the vibrations at Γ", "program": "dft", "known_error": "In our tests on six simple semiconductors and halides, the electrons' coupling lay within 20% of the value that follows from measurements in five (listed by Devreese, arXiv:cond-mat/0004497) and was half of it in CuCl (whose measured phonon we took from memory), and holes, edges of d or f bands and compounds of Pb, Bi or Po weren't tested."}, "notes": ["Masses are in electron masses, at the polar phonons' energy from each band edge, and α is the Fröhlich coupling. The model leaves out short-range forces, which can trap a carrier whatever its α.", "Here k is in the reciprocal vectors of the cell that is given.", "The remaining notes are on the crystal's structure and ground state.", "The gap in r²SCAN is typically 20 to 30% too narrow, by our tests."], "values": {"electron_frohlich_coupling": 10.6, "electron_polaron_binding_meV": null, "electron_polaron_mass_m_e": null, "hole_frohlich_coupling": 9.54, "hole_polaron_binding_meV": null, "hole_polaron_mass_m_e": null, "mean_longitudinal_polar_phonon_meV": 40}, "structure": {"cell": {"a": 10.478, "c": 12.803}, "sites": [["Zn", "3a", 0, 0, 0], ["Zn", "9e", 0.5, 0, 0], ["N", "6c", 0, 0, 0.335], ["N", "18f", 0.0447, 0.2748, 0.1171], ["O", "18f", 0.0085, 0.8854, 0.6649], ["O", "18f", 0.014, 0.6373, 0.6198], ["O", "18f", 0.0322, 0.6043, 0.1427], ["O", "18f", 0.0685, 0.1692, 0.1146]], "relaxed_in": "r²SCAN", "starting_structure": "a guess, made by putting other elements into another crystal's structure, and relaxing or resizing it with learned potentials"}, "ground_state": {"method": "r²SCAN", "program": "dft", "energy_above_hull_meV_per_atom": 0, "magnetic_order": "none"}, "notes_on_the_results": {"notes": ["ε∞ is 2.75 and ε₀ is 7.52, and 1/ε∞ − 1/ε₀, as a mean over directions, is 0.231. The longitudinal polar modes that screen most lie between 18 and 184 meV. One mean stands for them only roughly.", "Electrons, at the zone-boundary point k = (0, 1, 0.5): the conductivity mass is 6.2, and α uses ⟨√m⟩² = 5.2. Summed over the polar modes, α is 10.57, and with a mean phonon of 40 meV the length √(ħ/2mω) is 4.3 Å. The polaron is bound by 591 meV, and its mass is 1200. The polaron's binding and mass count as no value, since so strongly coupled a carrier may well trap itself and hop, which a large polaron's model doesn't describe. Another valley at the zone-boundary point k = (0.5, 0, 0.5), 0.06 eV further from the gap, is left out.", "Holes, at Γ: the conductivity mass is 4.0, and α uses ⟨√m⟩² = 4.2, over 3 bands. Summed over the polar modes, α is 9.54, and with a mean phonon of 40 meV the length √(ħ/2mω) is 4.8 Å. The polaron is bound by 503 meV, and its mass is 400. The bands' mixing, which is left out, would make the polaron heavier. The polaron's binding and mass count as no value, since so strongly coupled a carrier may well trap itself and hop, which a large polaron's model doesn't describe."]}, "run_times": {"this_property": ["r²SCAN DFPT Γ-point phonons, permittivity and Born charges with their ground state (36 atoms, 3×3×3 k-mesh, further k-points of its own for the field's response): 32 s on 16 vCPUs (AMD EPYC).", "r²SCAN single point with band energies, 5 runs (36 atoms, 3×3×3 k-mesh): from 5 s (bands at 7 k-points) to 16 s (bands at 77 k-points) on 16 vCPUs, summing to 46 s.", "Together these used 21 vCPU-minutes."]}}